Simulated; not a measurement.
{"formula": "Eu2PdSi3", "space_group": "P6/mmm", "property": "magnetic ground state among collinear orders", "method": {"name": "r²SCAN", "program": "dft", "known_error": "On compounds whose moments are Eu's in our tests, it told rightly whether a magnet has a net moment or is an antiferromagnet in 40 of 65, gave a net moment to 25 of the 51 antiferromagnets, and gave moments to all 6 that have no magnetic order. Its competing phases and elements may have used one too. Put on one zero, their energies agreed within 0.13 meV per atom in nine of ten, but about one magnetic run in fifty ended in another state."}, "notes": ["The moments are spins alone, and a site's is that within a sphere whose radius is about 0.4 of its atom's shortest bond.", "A label such as Eu1 counts that element's sites, in the structure's order.", "The polarisation is averaged over about 0.1 eV.", "Eu's filled 4f levels lie too high, and can add states of one spin at the Fermi level, so the polarisation may be far too large.", "r²SCAN puts Eu's filled 4f levels too high, which narrows the gap of a compound of divalent Eu or closes it, and its volume can be 5% too small.", "r²SCAN can choose the wrong magnetic order in a metal."], "caution": "Some of these results are doubtful; see the notes after them.", "values": {"magnetic_order": "ferrimagnetic", "kind_of_order_is_decided_in_this_method": true, "net_moment_μB_per_formula_unit": 6.97, "magnetisation_T": 0.63, "site_moments_μB": {"Eu1": -6.73, "Eu2": 6.76}, "spin_polarisation_at_fermi_level_percent": 57, "list_of_orders": [{"order": "the ground state's order (spins opposed in all of the Eu1–Eu2 pairs at 4.15 Å and none of the Eu1–Eu1 pairs at 4.31 Å)", "energy_meV_per_magnetic_atom": -13.0}, {"order": "spins opposed in 2/3 of the Eu1–Eu2 pairs at 4.15 Å and none of the Eu1–Eu1 pairs at 4.31 Å", "energy_meV_per_magnetic_atom": -1.0}, {"order": "spins opposed in 2/3 of the Eu1–Eu2 pairs at 4.15 Å and all of the Eu1–Eu1 pairs at 4.31 Å", "energy_meV_per_magnetic_atom": -0.5}, {"order": "parallel spins", "energy_meV_per_magnetic_atom": 0}]}, "structure": {"cell": {"a": 8.283, "c": 4.321}, "sites": [["Eu", "1a", 0, 0, 0], ["Eu", "3f", 0.5, 0, 0], ["Pd", "2d", "1/3", "2/3", 0.5], ["Si", "6m", 0.1647, 0.3294, 0.5]], "relaxed_in": "r²SCAN", "starting_structure": "a measured one from the Crystallography Open Database"}, "ground_state": {"method": "r²SCAN", "program": "dft", "energy_above_hull_meV_per_atom": 0}, "notes_on_the_results": {"notes": ["By their coarse meshes of k-points, the list's energies can be several meV off.", "Learned potentials relaxed some other structures of this formula and put them higher, and DFT didn't calculate them, so one may still be lower.", "Spins are opposed in all of the Eu1–Eu2 pairs at 4.14 Å and in none of the Eu2–Eu2 pairs at 4.14 Å.", "This is the lowest state found from nine collinear starts. The list's distances and energies, per Eu, are from rougher runs with fewer k-points, on the structure relaxed from parallel spins. With the two compared states relaxed and with the full k-points, this state lies 12.2 meV per Eu below parallel spins. The list leaves out further states, from −0.2 up."]}}